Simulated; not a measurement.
{"material": "amorphous SiO₂/largely crystalline HfO₂ with an oxide layer of Ta", "family": "dipole layers between amorphous silica and largely crystalline hafnia", "design": {"dopant": "Ta", "codopant": null, "share": 50}, "added_cations_1e14_per_cm2": {"Ta": 7.26}, "method": "Learned potentials made this structure. NEP89 quenched the two films, and PET-MAD relaxed them, and then, with every mass set to 25 u, melted the middle of the stack at 5000 K, held it at 3200 K for 4.5 ps, cooled it to 1400 K in 9 ps and then to 100 K, and relaxed it. r²SCAN at 500 eV (PAW, Γ point, dipole correction) then relaxed it for up to 12 steps, towards 0.12 eV/Å. Atoms tagged 0 stayed where the potentials put them, and those tagged 2 moved as one body. The undoped stacks' and crystalline oxides' values were calculated beforehand in the DFT code, with the same PAW files. A threshold shift is the vacuum step of a blank, which is the same stack with a layer of HfO₂, less this stack's.", "check_against_measurements": "This method missed its check: for six elements, differences between mean shifts were 0.32 V off, where 0.25 was allowed and predicting no change gives 0.44. That supports a large change's direction, and not its size. The other quantities are unchecked.", "limits": "There is no silicon channel, gate metal or fixed charge, and the layer was put at the interface by hand. The potentials have no explicit long-range electrostatics. PET-MAD's energies favour large dipoles more than r²SCAN's do, so it probably exaggerates differences between layers. The slab's free faces can set its gap. The melt's height is fixed by an assumed volume for each oxide, which the added thickness mostly repeats.", "note": "This is one small glass. Its step scatters from glass to glass by 0.6 to 1.2 V, depending on the layer, so only the mean of many is a prediction. A state's shares are as the DFT code divides it among the atoms, and another division would give other shares.", "zero_of_the_shifts": "The blank only adds HfO₂ to HfO₂, which should shift nothing, yet its vacuum step lies 0.26 ± 0.05 V from that of the stack with no layer, for an unknown cause. So the zero of these shifts is unsure by about that much, and those from the blank were mostly more negative than the measured ones. This layer's mean shift is negative from the blank and positive from the stack with no layer, so the calculation doesn't show which way it moves a threshold.", "threshold_shift_of_all_cells_V": {"mean": -0.119, "standard_error": 0.067, "cells": 127, "mean_from_the_stack_with_no_layer": 0.142}, "r2SCAN": {"vacuum_step_hafnia_less_silica_eV": -0.676, "slab_gap_eV": 3.069, "highest_filled_state_shares": {"O": 0.94, "Si": 0.0, "Hf": 0.06, "Ta": 0.0}, "lowest_empty_state_shares": {"O": 0.33, "Si": 0.01, "Hf": 0.01, "Ta": 0.65}, "threshold_shift_V": -0.058, "largest_force_left_eV_per_angstrom": 0.049, "dopants": {"Ta": {"effective_coordination_number": 4.81, "oxygen_bond_angstrom": 1.919, "share_of_its_oxygens_on_Si": 0.38, "share_of_its_oxygens_on_Hf": 0.38}}, "Si_O_Si_bridges": 42, "oxygens_on_one_Si": 12, "O_O_bonds": 0}, "structure_from_the_learned_potentials": {"cell_angstrom": [10.5, 10.5, 30.0], "elements": "O O Si O O O O O O O Si O O O Si Si O O Si Si O O Si Si O O Si O Si Si O Si Si Si Si Si O Si Si O Si O Si O O O O O Si O O O O O O Si O O O O O O O Si O O Si O O O O O O Hf Hf Hf O O O Hf O O O O O Hf O O O Hf Hf Hf O O O Hf O O O O O Hf O O O O O O O Hf O O O O Hf O Hf O O Hf Hf O O O Hf O O O O O Hf O Hf Hf Hf Hf O Hf O O O Hf O Hf Ta O Ta Ta O O O Ta O O O O O O O O O O O O Ta O O O O Ta Ta Ta", "tags": "1010001011010010111101101000001110001111111110101111000010000010000101112211222121112211111212222121121221212212111112122111222222211112111222211111111111111111111111111111", "positions_angstrom": [[8.609, 9.02, 10.028], [10.096, 2.97, 6.166], [1.271, 9.845, 11.253], [10.276, 7.886, 8.289], [8.275, 9.634, 7.646], [0.673, 5.413, 7.408], [7.978, 4.196, 10.593], [6.567, 9.819, 5.501], [1.157, 6.275, 9.866], [0.766, 0.726, 11.951], [7.968, 6.648, 6.515], [8.531, 4.251, 14.234], [10.433, 0.871, 7.71], [6.603, 4.826, 8.507], [6.581, 7.353, 12.017], [10.237, 1.318, 6.156], [4.321, 3.756, 13.393], [9.343, 2.166, 13.175], [9.703, 1.201, 11.96], [1.413, 4.928, 10.74], [8.426, 7.992, 5.659], [3.838, 2.196, 11.281], [4.958, 3.13, 12.02], [3.906, 7.888, 8.065], [3.157, 7.251, 12.181], [9.047, 0.356, 5.531], [1.273, 0.52, 8.541], [5.052, 3.951, 6.685], [8.095, 9.594, 6.033], [8.754, 8.41, 8.598], [5.36, 4.2, 10.876], [3.89, 8.411, 11.265], [3.184, 2.628, 9.847], [2.573, 0.771, 6.002], [4.541, 2.48, 7.136], [5.128, 10.182, 6.166], [2.837, 9.631, 11.582], [4.555, 9.363, 16.326], [9.082, 8.939, 11.552], [8.13, 7.818, 12.127], [6.61, 4.916, 10.134], [5.423, 8.506, 11.8], [4.436, 3.168, 14.924], [2.611, 4.138, 9.996], [10.409, 6.03, 18.832], [2.347, 10.496, 7.437], [6.34, 2.43, 12.504], [4.578, 6.407, 7.916], [9.325, 3.449, 10.131], [0.065, 4.083, 10.912], [6.511, 6.426, 10.694], [9.291, 1.884, 10.545], [7.896, 7.128, 8.084], [5.435, 1.147, 6.848], [3.135, 2.264, 6.34], [9.962, 4.317, 7.128], [8.787, 10.385, 12.186], [4.354, 2.448, 8.743], [2.32, 7.533, 7.826], [6.473, 6.124, 6.158], [8.878, 5.3, 6.405], [1.109, 0.936, 5.321], [3.989, 8.292, 9.647], [0.96, 6.769, 8.301], [9.624, 3.639, 8.575], [4.681, 8.892, 7.051], [5.628, 5.337, 7.308], [1.899, 1.771, 9.363], [3.78, 10.468, 5.242], [0.193, 8.683, 11.702], [1.735, 5.112, 12.334], [1.036, 9.894, 9.652], [5.779, 5.713, 22.747], [7.033, 2.211, 24.329], [8.65, 3.851, 19.099], [6.011, 2.333, 20.632], [8.502, 5.715, 22.934], [5.779, 2.212, 22.747], [5.741, 0.462, 24.704], [3.577, 4.008, 19.364], [5.74, 7.468, 24.703], [0.892, 2.344, 15.252], [3.912, 4.208, 16.049], [4.573, 5.617, 18.448], [0.487, 3.964, 24.695], [9.618, 7.463, 23.222], [3.558, 1.815, 15.016], [1.693, 0.216, 20.293], [9.916, 2.042, 19.023], [3.399, 0.769, 19.339], [8.594, 0.482, 19.14], [7.036, 9.21, 24.329], [6.978, 0.476, 20.329], [3.254, 2.214, 22.943], [5.782, 9.208, 22.745], [9.616, 3.963, 23.221], [0.487, 0.463, 24.696], [7.165, 8.327, 19.711], [8.503, 9.212, 22.935], [4.625, 3.816, 21.077], [9.88, 7.411, 21.113], [4.366, 7.466, 23.233], [8.614, 2.332, 15.829], [8.183, 7.462, 24.752], [2.928, 3.964, 24.755], [4.572, 7.577, 21.018], [5.74, 3.966, 24.704], [5.612, 8.908, 15.127], [8.181, 3.963, 24.747], [1.778, 9.212, 24.329], [7.834, 5.59, 18.832], [0.486, 7.463, 24.696], [4.56, 0.6, 21.102], [10.28, 4.036, 20.791], [3.549, 7.364, 19.3], [9.757, 4.32, 17.055], [0.591, 2.049, 20.631], [0.53, 5.707, 22.739], [7.606, 3.437, 20.699], [1.78, 5.711, 24.327], [7.035, 5.713, 24.328], [2.636, 5.588, 20.22], [2.384, 2.553, 20.062], [0.452, 10.246, 15.616], [9.617, 0.464, 23.223], [3.251, 9.216, 22.943], [2.927, 0.464, 24.758], [3.252, 5.715, 22.941], [0.526, 2.211, 22.741], [8.183, 0.462, 24.75], [4.368, 0.464, 23.234], [9.756, 0.453, 21.104], [8.528, 7.405, 18.618], [0.407, 9.188, 20.625], [5.726, 9.267, 20.632], [4.368, 3.966, 23.232], [1.919, 4.206, 17.956], [6.862, 1.263, 16.658], [7.432, 2.327, 18.335], [0.528, 9.209, 22.741], [8.5, 2.212, 22.935], [1.78, 2.213, 24.327], [2.926, 7.464, 24.756], [0.731, 5.916, 20.656], [0.937, 5.551, 17.204], [7.653, 7.704, 16.894], [2.18, 6.445, 13.59], [9.928, 3.604, 15.321], [6.048, 6.006, 15.912], [6.011, 2.929, 15.283], [7.176, 0.754, 14.639], [7.557, 2.423, 13.989], [2.46, 6.697, 17.35], [0.981, 7.801, 14.092], [5.171, 0.181, 17.033], [3.515, 6.487, 14.815], [4.548, 7.969, 17.205], [3.098, 9.723, 15.705], [4.134, 9.375, 19.267], [2.301, 1.12, 17.602], [6.415, 6.719, 13.483], [8.044, 10.41, 17.354], [10.337, 7.443, 16.786], [9.708, 9.226, 19.044], [4.322, 6.006, 16.577], [8.615, 8.351, 14.577], [1.748, 7.856, 20.021], [0.889, 5.23, 15.211], [4.735, 2.31, 18.952], [2.061, 0.921, 15.832], [10.292, 8.54, 15.342], [6.902, 7.584, 15.186]]}, "structure_after_r2SCAN": {"cell_angstrom": [10.5, 10.5, 30.0], "elements": "O O Si O O O O O O O Si O O O Si Si O O Si Si O O Si Si O O Si O Si Si O Si Si Si Si Si O Si Si O Si O Si O O O O O Si O O O O O O Si O O O O O O O Si O O Si O O O O O O Hf Hf Hf O O O Hf O O O O O Hf O O O Hf Hf Hf O O O Hf O O O O O Hf O O O O O O O Hf O O O O Hf O Hf O O Hf Hf O O O Hf O O O O O Hf O Hf Hf Hf Hf O Hf O O O Hf O Hf Ta O Ta Ta O O O Ta O O O O O O O O O O O O Ta O O O O Ta Ta Ta", "tags": "1010001011010010111101101000001110001111111110101111000010000010000101112211222121112211111212222121121221212212111112122111222222211112111222211111111111111111111111111111", "positions_angstrom": [[8.604, 8.998, 10.035], [10.096, 2.97, 6.166], [1.3, 9.844, 11.242], [10.276, 7.886, 8.289], [8.275, 9.634, 7.646], [0.673, 5.413, 7.408], [7.982, 4.153, 10.582], [6.567, 9.819, 5.501], [1.154, 6.268, 9.863], [0.789, 0.716, 11.953], [7.968, 6.648, 6.515], [8.69, 4.338, 14.244], [10.433, 0.871, 7.71], [6.603, 4.826, 8.507], [6.633, 7.366, 12.035], [10.237, 1.318, 6.156], [4.347, 3.839, 13.413], [9.354, 2.196, 13.114], [9.723, 1.194, 11.939], [1.414, 4.94, 10.766], [8.426, 7.992, 5.659], [3.885, 2.22, 11.305], [4.989, 3.177, 12.052], [3.906, 7.888, 8.065], [3.229, 7.266, 12.179], [9.047, 0.356, 5.531], [1.273, 0.52, 8.541], [5.052, 3.951, 6.685], [8.095, 9.594, 6.033], [8.754, 8.41, 8.598], [5.367, 4.234, 10.883], [3.941, 8.427, 11.257], [3.201, 2.626, 9.873], [2.573, 0.771, 6.002], [4.541, 2.48, 7.136], [5.128, 10.182, 6.166], [2.873, 9.641, 11.554], [4.671, 9.497, 16.344], [9.121, 8.927, 11.55], [8.192, 7.804, 12.153], [6.633, 4.916, 10.139], [5.484, 8.524, 11.768], [4.513, 3.296, 14.965], [2.61, 4.13, 10.033], [10.504, 6.234, 18.922], [2.347, 10.496, 7.437], [6.38, 2.514, 12.559], [4.578, 6.407, 7.916], [9.345, 3.432, 10.132], [0.069, 4.085, 10.924], [6.587, 6.422, 10.72], [9.339, 1.857, 10.504], [7.896, 7.128, 8.084], [5.435, 1.147, 6.848], [3.135, 2.264, 6.34], [9.962, 4.317, 7.128], [8.822, 10.373, 12.173], [4.354, 2.448, 8.743], [2.32, 7.533, 7.826], [6.473, 6.124, 6.158], [8.878, 5.3, 6.405], [1.109, 0.936, 5.321], [4.02, 8.304, 9.638], [0.96, 6.769, 8.301], [9.624, 3.639, 8.575], [4.681, 8.892, 7.051], [5.628, 5.337, 7.308], [1.923, 1.755, 9.378], [3.78, 10.468, 5.242], [0.231, 8.669, 11.679], [1.731, 5.176, 12.351], [1.04, 9.888, 9.644], [5.88, 5.879, 22.871], [7.134, 2.377, 24.452], [8.72, 3.982, 19.177], [6.072, 2.472, 20.77], [8.603, 5.881, 23.057], [5.88, 2.378, 22.87], [5.842, 0.628, 24.827], [3.671, 4.176, 19.497], [5.841, 7.634, 24.826], [0.967, 2.462, 15.352], [3.992, 4.345, 16.085], [4.615, 5.774, 18.522], [0.588, 4.13, 24.818], [9.719, 7.629, 23.345], [3.633, 1.947, 15.093], [1.765, 0.389, 20.421], [10.007, 2.182, 19.132], [3.456, 0.927, 19.46], [8.675, 0.631, 19.248], [7.137, 9.376, 24.452], [7.059, 0.631, 20.436], [3.355, 2.38, 23.066], [5.883, 9.374, 22.869], [9.717, 4.129, 23.344], [0.588, 0.629, 24.819], [7.2, 8.5, 19.744], [8.604, 9.378, 23.058], [4.711, 3.982, 21.198], [9.98, 7.577, 21.246], [4.467, 7.632, 23.356], [8.694, 2.468, 15.87], [8.284, 7.628, 24.875], [3.029, 4.13, 24.878], [4.648, 7.748, 21.122], [5.841, 4.132, 24.827], [5.72, 9.02, 15.14], [8.282, 4.129, 24.871], [1.88, 9.378, 24.452], [7.944, 5.751, 18.962], [0.587, 7.629, 24.819], [4.635, 0.754, 21.217], [10.359, 4.208, 20.877], [3.627, 7.532, 19.408], [9.835, 4.461, 17.156], [0.661, 2.22, 20.749], [0.631, 5.873, 22.862], [7.69, 3.545, 20.768], [1.881, 5.877, 24.451], [7.136, 5.879, 24.452], [2.719, 5.754, 20.35], [2.448, 2.726, 20.149], [0.56, 10.345, 15.618], [9.718, 0.63, 23.346], [3.352, 9.382, 23.066], [3.028, 0.63, 24.881], [3.353, 5.881, 23.065], [0.627, 2.377, 22.864], [8.284, 0.628, 24.874], [4.469, 0.63, 23.358], [9.833, 0.614, 21.214], [8.578, 7.573, 18.681], [0.486, 9.347, 20.746], [5.8, 9.431, 20.736], [4.469, 4.132, 23.355], [2.014, 4.39, 18.06], [7.014, 1.372, 16.702], [7.54, 2.467, 18.366], [0.63, 9.375, 22.864], [8.601, 2.378, 23.058], [1.882, 2.379, 24.45], [3.027, 7.63, 24.88], [0.809, 6.086, 20.767], [1.004, 5.713, 17.313], [7.722, 7.794, 16.929], [2.234, 6.499, 13.611], [10.037, 3.741, 15.421], [6.069, 6.134, 15.971], [6.09, 3.056, 15.292], [7.317, 0.866, 14.68], [7.646, 2.54, 14.017], [2.519, 6.872, 17.423], [1.054, 7.876, 14.074], [5.305, 0.309, 17.035], [3.542, 6.611, 14.863], [4.618, 8.12, 17.237], [3.214, 9.855, 15.713], [4.235, 9.542, 19.348], [2.394, 1.182, 17.682], [6.45, 6.781, 13.519], [8.158, 10.528, 17.452], [10.418, 7.588, 16.804], [9.771, 9.363, 19.179], [4.344, 6.149, 16.645], [8.692, 8.45, 14.61], [1.831, 8.026, 20.119], [0.963, 5.348, 15.305], [4.811, 2.46, 19.079], [2.159, 1.019, 15.903], [10.386, 8.646, 15.337], [6.974, 7.666, 15.215]]}, "run_times": ["melt and quench of 2 cells with the learned potential PET-MAD, 64 runs (172 atoms): 2,169 to 5,211 s each on 4 vCPUs (AMD EPYC, Intel Xeon).", "r²SCAN relaxation, 128 runs (172 atoms): 123 to 933 s each on 16 vCPUs (AMD EPYC, Intel Xeon).", "HSE06 single point, 4 runs (172 atoms): 501 to 856 s each on 16 vCPUs (AMD EPYC, Intel Xeon)."]}